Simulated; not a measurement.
{"formula": "Na3Ni(CO3)(PO4)", "space_group": "P2_1/m", "property": "altermagnetism and spin splitting", "method": {"name": "r²SCAN+U (U = 2.4 eV on Ni)", "program": "dft", "known_error": "Its classing of a given order agreed with a second analysis for all 137 antiferromagnets in our tests, so it is as sure as the calculated order and structure."}, "notes": ["In the calculated order, spins are opposed in half of the Ni–Ni pairs at 4.81 Å and in 3/4 at 5.09 Å. The real crystal's pattern can be another.", "The remaining notes are on the crystal's structure and ground state.", "In our tests on oxides of divalent Mn or Ni, the gap in r²SCAN with a U was mostly too narrow, by up to 1.8 eV.", "r²SCAN+U can choose the wrong magnetic order, or give one to a crystal that really has none."], "caution": "The crystal's structure or ground state is in some doubt; see the notes after the results.", "structure": {"cell": {"a": 5.097, "b": 6.578, "c": 8.819, "beta": 90.73}, "sites": [["Na", "2e", 0.232, 0.25, 0.0817], ["Na", "4f", 0.2509, 0.5049, 0.7315], ["Ni", "2e", 0.7803, 0.25, 0.6512], ["C", "2e", 0.7249, 0.25, 0.9368], ["P", "2e", 0.2918, 0.25, 0.4152], ["O", "2e", 0.1485, 0.25, 0.5667], ["O", "2e", 0.5176, 0.25, 0.8514], ["O", "2e", 0.5916, 0.25, 0.4474], ["O", "2e", 0.7088, 0.25, 0.0814], ["O", "2e", 0.9506, 0.25, 0.8719], ["O", "4f", 0.2199, 0.0631, 0.3168]], "relaxed_in": "r²SCAN+U (U = 2.4 eV on Ni)", "starting_structure": "a calculated one from the Materials Project"}, "values": {"is_altermagnet": false, "largest_spin_moment_within_a_sphere_μB": 1.71}, "ground_state": {"method": "r²SCAN+U", "program": "dft", "energy_above_hull_meV_per_atom": 0, "magnetic_order": "antiferromagnetic"}, "notes_on_the_results": {"notes": ["It isn't an altermagnet, since a translation takes one spin's atoms to the other's, which makes the two spins' bands the same at every k-point. None of the orders that were searched is one.", "The remaining notes are on the crystal's structure and ground state.", "Learned potentials relaxed some other structures of this formula and put them higher, and DFT didn't calculate them, so one may still be lower."]}}